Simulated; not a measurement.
{"formula": "Li2PaBr6", "space_group": "P-31c", "property": "refractive index and optical absorption", "method": {"name": "r²SCAN+rVV10 by independent particles, moved to HSE06's gap, without excitons, local fields, phonons or spin–orbit coupling", "program": "dft", "known_error": "We have no test on magnets, and in our tests on 54 other crystals with direct gaps over 1.2 eV, it missed the refractive index measured below the gap by 3% on average."}, "notes": ["Spin–orbit coupling, which is left out, splits a partly filled f shell, and may change the gap and this spectrum markedly.", "The onsets share the error of HSE06's gap. We have no test on such magnets, and in our tests on four magnetic dioxides of actinides HSE06 missed the measured gap by 0.3 eV on average.", "The remaining notes are on the crystal's structure and ground state.", "Few compounds of Pa have been made, so a missing competing phase is likelier than usual.", "A partly filled 5f shell has several states in r²SCAN, and a calculation can end in one that is up to 0.1 eV per atom above the lowest, with another gap and another ranking of the magnetic orders.", "r²SCAN puts the filled 5f levels of protactinium too high and the empty ones too low, so the real gap may be much wider than r²SCAN's, as it was by 1.5 to 2 eV in our tests of three dioxides.", "With spin–orbit coupling a gap in r²SCAN+rVV10 is usually too narrow, so it needn't be nearer the real one than the gap without.", "r²SCAN+rVV10 can choose the wrong magnetic order, or give one to a crystal that really has none."], "caution": "Some of these results are doubtful; see the notes after them.", "values": {"refractive_index_at_long_wavelengths": 1.81, "electronic_permittivity": 3.29, "refractive_index_at_589_nm": 1.85, "refractive_index_at_589_nm_by_polarisation": {"across c": 1.86, "along c": 1.82}, "birefringence_at_long_wavelengths": 0.034, "birefringence_at_589_nm": 0.038, "abbe_number": 37, "onset_of_direct_absorption_at_1_per_μm_eV": 3.37, "onset_above_band_gap_eV": 0.05, "onset_of_direct_absorption_at_10_per_μm_eV": 5.85, "direct_absorption_at_589_nm_per_μm": 0, "efficiency_of_an_ideal_solar_cell_0.5_μm_thick_by_direct_absorption_percent": 0.5}, "structure": {"cell": {"a": 6.871, "c": 12.63}, "sites": [["Li", "2a", 0, 0, 0.25], ["Li", "2c", "1/3", "2/3", 0.25], ["Pa", "2d", "2/3", "1/3", 0.25], ["Br", "12i", 0.0063, 0.3333, 0.1268]], "relaxed_in": "r²SCAN+rVV10", "starting_structure": "a guess, made by putting other elements into another crystal's structure, and relaxing or resizing it with learned potentials"}, "ground_state": {"method": "r²SCAN+rVV10", "program": "dft", "energy_above_hull_meV_per_atom": 0, "magnetic_order": "ferromagnetic", "kind_of_order_is_decided_in_this_method": false}, "notes_on_the_results": {"notes": ["Every transition is moved up by 2.07 eV, which makes the least direct gap 3.32 eV, as in HSE06. That is also its band gap.", "The transition across r²SCAN+rVV10's least direct gap, at M, is forbidden or nearly so: its Kane energy 2|p|²/m is under 0.01 eV. The first transition at that point whose mean Kane energy is 1 eV or more lies 2.96 eV higher.", "Some polarisation reaches 1 per μm at 3.35 eV, but from 3.78 to 4.49 eV none does, and only at 4.68 eV do they all. By axis, it is first reached at 3.35 eV across c and 4.68 eV along c. In between, the strongest absorption falls back to 0.00 per μm, at 3.95 eV.", "Up to 10 eV, the mean ε₂, smoothed by 0.1 eV, has peaks of 0.40 at 4.8 eV, 2.4 at 6.4 eV and 4.8 at 8.0 eV.", "The shift exceeds the gap that it corrects, so the strength of the absorption near the edge is uncertain. Where that absorption is strong, the index is uncertain too, even at long wavelengths. In a magnet one shift for all transitions is crude, and those within an ion's own shell, which colour many such crystals, are missing. Local fields would lower the index and the absorption most for light polarised perpendicular to its layers. In our tests on four layered semiconductors, that index less the one within the layers was 0.2 to 0.6 too high, so a large birefringence may be half the real one, and a small one many times too small or of the wrong sign. With Pa, spin–orbit coupling could lower the edge by anything from almost nothing to about 1.2 eV, and no value from this spectrum is corrected for that. If p, d or f levels of Pa form a band edge, spin–orbit coupling mixes them, which can brighten a weak or forbidden transition, though not one that parity forbids, and can shrink the spread between polarisations. r²SCAN+rVV10 misplaces the f levels of Pa, so the transitions from or to them are unreliable.", "A weaker band lies below the main absorption, and the onset at 1 per μm may be either's.", "The remaining notes are on the crystal's structure and ground state.", "The ground state's moments on protactinium are the spins alone, without the orbital moments that spin–orbit coupling brings. The real moments on protactinium, and their order, may be quite different, or they may vanish.", "The magnetic order is undecided, since the lowest states are too close to rank with confidence."]}, "run_times": {"this_property": ["HSE06 single point with band energies (18 atoms, 18 k-points, bands at 2 k-points, spin-polarised): 3.6 min on 16 vCPUs (Intel Xeon).", "HSE06 single point with band energies (18 atoms, 18 k-points, bands at 2 k-points, spin-polarised): 3.2 min on 32 vCPUs (Intel Xeon).", "PBEsol+U single point, 2 runs (18 atoms, 12 k-points, spin-polarised): 15 to 21 s each on 4 vCPUs (Intel Xeon).", "PBEsol+U search for the lowest filling of the orbitals (18 atoms, 12 k-points, spin-polarised, light settings): 84 s on 4 vCPUs (Intel Xeon).", "r²SCAN+rVV10 single point with independent-particle optics, 2 runs (18 atoms, 75 k-points, spin-polarised): 43 s (1 k-point for the optics, 53 empty bands) and 3.5 min (116 empty bands, k·p interpolation between the k-points) on 16 vCPUs (Intel Xeon).", "Together these used 3.9 vCPU-hours."]}}